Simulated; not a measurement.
{"title": "Cd dissolved in HfB₂", "series": ["Cd in conducting borides, oxides and phosphides, between the sites", "Cd in conducting borides, oxides and phosphides, on a metal's site", "Cd in conducting borides, oxides and phosphides, on a non-metal's site", "Guests in HfB₂, between the sites", "Guests in HfB₂, on the B site", "Guests in HfB₂, on the Hf site"], "method": "Plane-wave PAW DFT in our DFT code, in a neutral periodic cell of the ideal crystal, of fixed size, at 0 K, with no zero-point energy or spin–orbit coupling. The learned potentials PET-MAD-S 1.6 and PET-OMat-S 1.0 proposed starting structures, and give none of the values. r²SCAN relaxed them with quicker settings: a 2×2×2 k-mesh, a smearing of 0.2 eV, coarser grids, larger cores for a host's late metals, and plane waves that fade out around 390 eV. r²SCAN's energies are single points at those structures, on a 5×5×5 mesh (interpolated from a coarser one) with that cutoff at 390 eV and a search for lower electronic and magnetic states, and are extrapolated from a smearing of 0.1 eV to none. PBEsol, RPBE and optB86b-vdW gave single points on the coarse mesh, with spin only where r²SCAN has moments and with those structures stretched to each one's own lattice, and take r²SCAN's correction for the mesh.", "definitions": "A solution energy is that of putting one guest atom in the crystal, and is positive where that costs energy. The guest comes from hexagonal close-packed Cd. A removed host atom goes to a reservoir at either of two limits. Each is where the host meets that pure element (hexagonal close-packed Hf; α-rhombohedral B) or, if that comes first, where the other element's vacancies cost nothing. Each method has its own limits, which are named as in r²SCAN. These are outer bounds, which ignore antisites, the host's other compounds and any that the guest would form. A relaxation volume is by how much the defect would swell the crystal at a fixed shape (which the bulk modulus also assumes), from the cell's pressure. The strain energy is roughly what that swelling would take off the solution energy, and hasn't been taken off. A route's highest saddle includes the making of any vacancy, and so is its activation energy in equilibrium, along its easiest direction. Routes and sites that aren't listed aren't compared, and may be lower.", "known_errors": "These solution energies haven't been checked against measurements. Interstitials' barriers in compounds haven't been checked against measurements. In compounds, activation energies were on average 51% off the measured ones, and 9 of 10 were too high. That misses our mark for the values. In tests, a final mesh 1.6 times as dense moved 9 solution energies by 0.03 eV on average (0.9% of their size, and 0.06 eV at most). Cells of twice the size moved 15 solution energies by 0.05 eV on average (1.4% of their size, and 0.19 eV at most). VASP in our DFT code's place moved 9 solution energies by 0.01 eV on average (0.3% of their size, and 0.03 eV at most).", "doubts": ["Some of these results are doubtful; see the notes after them."], "host": {"name": "HfB₂", "structure": "AlB₂ type", "space_group": "P6/mmm (191)", "r²SCAN lattice constants, Å": [3.137, 3.137, 3.479], "r²SCAN bulk modulus, GPa": 258, "supercell": "192 sites, at least 12.55 Å from their images", "formation energy, eV per atom": {"r²SCAN": -1.07, "PBEsol": -1.08, "RPBE": -0.98, "optB86b-vdW": -1.04}, "r²SCAN mean Bader charges, e": {"Hf": 1.7, "B": -0.85}, "r²SCAN chemical potentials, in eV from the pure elements'": {"Hf-rich": {"Hf": 0.0, "B": -1.6}, "B-rich": {"Hf": -3.21, "B": 0.0}}}, "sites": {"on the Hf site": {"solution energy, eV": {"against pure Hf": {"r²SCAN": 5.85, "PBEsol": 5.88, "RPBE": 5.65, "optB86b-vdW": 5.75}, "Hf-rich": {"r²SCAN": 5.85, "PBEsol": 5.88, "RPBE": 5.65, "optB86b-vdW": 5.75}, "B-rich": {"r²SCAN": 2.64, "PBEsol": 2.64, "RPBE": 2.71, "optB86b-vdW": 2.63}}, "agreement": "r²SCAN, PBEsol, RPBE and optB86b-vdW put its value against pure Hf from 5.65 to 5.88 eV, a spread of 4% of r²SCAN's value.", "in r²SCAN": {"guest's nearest atoms' distances, Å": {"B": [2.55, 2.55, 2.55, 2.55, 2.55, 2.55, 2.55, 2.55, 2.55, 2.55, 2.55, 2.55], "Hf": [3.12, 3.12, 3.12, 3.12, 3.12, 3.12]}, "guest's Bader charge, e": 0.78, "guest's Bader volume, Å³": 12.5, "guest's moment, μB": 0.0, "relaxation volume, Å³": 3.1, "those distances in the perfect crystal, Å": {"B": [2.51, 2.51, 2.51, 2.51, 2.51, 2.51, 2.51, 2.51, 2.51, 2.51, 2.51, 2.51], "Hf": [3.14, 3.14, 3.14, 3.14, 3.14, 3.14]}, "guest's distance from the site, Å": 0.0, "largest move of a host atom, Å": 0.04, "strain energy of the fixed cell, eV": 0.0, "atoms around the guest (x y z from it, Å)": "B 0.00 -1.82 -1.78; B -1.58 0.91 -1.78; B 0.00 -1.82 1.78; B -1.58 0.91 1.78; B 0.00 1.82 1.78; B 1.58 -0.91 -1.78; B 0.00 1.82 -1.78; B 1.58 -0.91 1.78; B -1.58 -0.91 -1.78; B -1.58 -0.91 1.78; B 1.58 0.91 -1.78; B 1.58 0.91 1.78; Hf -1.56 2.70 0.00; Hf 1.56 -2.70 0.00; Hf -3.12 0.00 0.00; Hf -1.56 -2.70 0.00; Hf 1.56 2.70 0.00; Hf 3.12 0.00 0.00"}}, "on the B site": {"solution energy, eV": {"against pure B": {"r²SCAN": 7.07, "PBEsol": 6.89, "RPBE": 6.99, "optB86b-vdW": 6.89}, "Hf-rich": {"r²SCAN": 5.46, "PBEsol": 5.27, "RPBE": 5.52, "optB86b-vdW": 5.33}, "B-rich": {"r²SCAN": 7.07, "PBEsol": 6.89, "RPBE": 6.99, "optB86b-vdW": 6.89}}, "agreement": "r²SCAN, PBEsol, RPBE and optB86b-vdW put its value against pure B from 6.89 to 7.07 eV, a spread of 3% of r²SCAN's value.", "in r²SCAN": {"guest's nearest atoms' distances, Å": {"B": [2.07, 2.07, 2.07], "Hf": [2.63, 2.63, 2.63, 2.63, 2.63, 2.63]}, "guest's Bader charge, e": -0.83, "guest's Bader volume, Å³": 15.2, "guest's moment, μB": 0.0, "relaxation volume, Å³": 18.0, "those distances in the perfect crystal, Å": {"B": [1.81, 1.81, 1.81]}, "guest's distance from the site, Å": 0.0, "largest move of a host atom, Å": 0.26, "strain energy of the fixed cell, eV": 0.14, "atoms around the guest (x y z from it, Å)": "B 0.00 2.07 0.00; B 1.79 -1.03 0.00; B -1.79 -1.03 0.00; Hf 1.64 0.95 1.82; Hf 1.64 0.95 -1.82; Hf -1.64 0.95 -1.82; Hf 0.00 -1.90 1.82; Hf -1.64 0.95 1.82; Hf 0.00 -1.90 -1.82; B 1.58 2.77 0.00; B 3.19 -0.01 0.00; B -1.61 -2.75 0.00; B -3.19 -0.01 0.00; B -1.58 2.77 0.00; B 1.61 -2.75 0.00; B 0.00 0.00 3.48; B 0.00 0.00 -3.48"}}, "added, as an interstitial": {"solution energy, eV": {"r²SCAN": 12.28, "PBEsol": 12.07, "RPBE": 11.89, "optB86b-vdW": 11.89}, "agreement": "r²SCAN, PBEsol, RPBE and optB86b-vdW put it from 11.89 to 12.28 eV, a spread of 3% of r²SCAN's value.", "in r²SCAN": {"form": "The guest is on a site of B, 0.03 Å from its centre. Empty or shared site: B (1.8 Å from the guest). An atom of B (2.1 Å from the guest) lies off the sites, 1.43 Å from an atom of B. An atom of B (2.1 Å from the guest) lies off the sites, 1.43 Å from an atom of B.", "guest's nearest atoms' distances, Å": {"B": [2.08, 2.08, 2.13, 2.14], "Hf": [2.64, 2.64, 2.68, 2.68, 2.68, 2.68]}, "guest's moment, μB": 0.0, "relaxation volume, Å³": 30.6, "atoms around the guest (x y z from it, Å)": "B -1.80 1.04 0.00; B 1.80 1.04 0.00; B 0.71 -2.01 0.00; B -0.72 -2.01 0.00; Hf 0.00 1.91 -1.83; Hf 0.00 1.91 1.83; Hf -1.71 -0.90 -1.84; Hf -1.71 -0.90 1.84; Hf 1.72 -0.90 1.84; Hf 1.72 -0.90 -1.84; B -1.60 2.76 0.00; B 1.61 2.76 0.00; B -3.23 0.04 0.00; B 3.23 0.04 0.00; B 1.97 -2.81 0.00; B -1.98 -2.81 0.00; B 0.00 0.02 -3.47; B 0.00 0.02 3.47", "strain energy of the fixed cell, eV": 0.4}}}, "compared": {"Hf-rich": {"lowest of these sites": {"r²SCAN": "B site", "PBEsol": "B site", "RPBE": "B site", "optB86b-vdW": "B site"}, "each route's highest saddle over the guest on its lowest site, eV": {"as an interstitial": {"r²SCAN": 11.26, "PBEsol": 11.45, "RPBE": 10.55, "optB86b-vdW": 11.02}, "by Hf vacancies": {"r²SCAN": 10.66, "PBEsol": 11.41, "RPBE": 9.84, "optB86b-vdW": 10.7}}, "lowest of these routes": {"r²SCAN": "by Hf vacancies", "PBEsol": "by Hf vacancies", "RPBE": "by Hf vacancies", "optB86b-vdW": "by Hf vacancies"}}, "B-rich": {"lowest of these sites": {"r²SCAN": "Hf site", "PBEsol": "Hf site", "RPBE": "Hf site", "optB86b-vdW": "Hf site"}, "each route's highest saddle over the guest on its lowest site, eV": {"as an interstitial": {"r²SCAN": 14.08, "PBEsol": 14.08, "RPBE": 13.36, "optB86b-vdW": 13.72}, "by Hf vacancies": {"r²SCAN": 7.06, "PBEsol": 7.57, "RPBE": 6.78, "optB86b-vdW": 7.15}}, "lowest of these routes": {"r²SCAN": "by Hf vacancies", "PBEsol": "by Hf vacancies", "RPBE": "by Hf vacancies", "optB86b-vdW": "by Hf vacancies"}}}, "notes_on_the_results": {"doubts": ["In r²SCAN the guest and a vacancy on the Hf sites still repel by 0.32 eV when 5.43 Å apart. If that comes from the cell's size, that site's solution, binding and activation energies are off by up to as much.", "The route as an interstitial has doubts, which its own record lists.", "The route by Hf vacancies has doubts, which its own record lists."]}, "run_times": ["r²SCAN relaxation of the perfect supercell, in our DFT code (192 atoms): 156 s on 16 vCPUs (AMD EPYC).", "r²SCAN single points at the full cutoff, on the fine mesh with a search for lower electronic states, and on the coarse mesh, in our DFT code (192 atoms): 618 s on 32 vCPUs (AMD EPYC).", "single points in PBEsol, RPBE, optB86b-vdW, in our DFT code (192 atoms): 311 s on 8 vCPUs (AMD EPYC).", "relaxations of a reference crystal or molecule in each functional, in our DFT code, 8 runs (2 to 36 atoms): 8 to 49 s each on 8 vCPUs (AMD EPYC, AMD EPYC 9755, Intel Xeon 6975P-C).", "a search for single sites' forms with the learned potential PET-OMat-S 1.0, which only proposes structures, 2 runs (192 atoms): 81 to 99 s each on 4 vCPUs (Intel Xeon).", "r²SCAN relaxations of one site, in our DFT code, 2 runs (192 atoms): 225 to 314 s each on 8 vCPUs (AMD EPYC 9755).", "r²SCAN single points at the full cutoff, on the fine mesh with a search for lower electronic states, and on the coarse mesh, in our DFT code, 8 runs (192 to 193 atoms): 41 to 55 s each on one H100.", "single points in PBEsol, RPBE, optB86b-vdW, in our DFT code, 3 runs (192 to 193 atoms): 13 to 42 s each on one H100.", "a search for forms and paths with the learned potential PET-OMat-S 1.0, which only proposes structures (193 atoms): 4,306 s on 8 vCPUs (AMD EPYC).", "a stretch of the search for the lowest path, which is many r²SCAN relaxations and elastic bands, in our DFT code, 2 runs (193 atoms): 776 to 1,897 s each on one H100.", "a search for forms and paths with the learned potential PET-MAD-S 1.6, which only proposes structures (193 atoms): 13,266 s on 8 vCPUs (Intel Xeon)."]}